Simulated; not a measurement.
{"formula": "BaSn3O4", "space_group": "P-62c", "property": "large polarons", "method": {"name": "r²SCAN, by Fröhlich's model and Feynman's solution of it, from the band masses, the Born charges and the vibrations at Γ", "program": "dft", "known_error": "In our tests on six simple semiconductors and halides, the electrons' coupling lay within 20% of the value that follows from measurements in five (listed by Devreese, arXiv:cond-mat/0004497) and was half of it in CuCl (whose measured phonon we took from memory), and holes, edges of d or f bands and compounds of Pb, Bi or Po weren't tested."}, "notes": ["Spin–orbit coupling is left out. Where an edge is made of the levels of Sn, other than s levels, it can change that carrier's mass severalfold, and the other values change with the mass.", "Masses are in electron masses, at the polar phonons' energy from each band edge, and α is the Fröhlich coupling. The model leaves out short-range forces, which can trap a carrier whatever its α.", "The remaining notes are on the crystal's structure and ground state.", "The gap in r²SCAN is typically 20 to 30% too narrow, by our tests."], "structure": {"cell": {"a": 7.706, "c": 6.069}, "sites": [["Ba", "2c", "1/3", "2/3", 0.25], ["Sn", "6h", 0.3464, 0.162, 0.25], ["O", "2d", "2/3", "1/3", 0.25], ["O", "6g", 0.3832, 0, 0]], "relaxed_in": "r²SCAN", "starting_structure": "a calculated one, made by putting other elements into a structure from the Materials Project or the Crystallography Open Database and relaxing it with the learned potential PET-OMat"}, "values": {"electron_frohlich_coupling": 1.42, "electron_polaron_binding_meV": 67, "electron_polaron_mass_m_e": 0.74, "hole_frohlich_coupling": 1.88, "hole_polaron_binding_meV": 89, "hole_polaron_mass_m_e": 1.6, "mean_longitudinal_polar_phonon_meV": 46}, "ground_state": {"method": "r²SCAN", "program": "dft", "energy_above_hull_meV_per_atom": 33, "magnetic_order": "none"}, "notes_on_the_results": {"notes": ["ε∞ is 5.50 and ε₀ is 12.7, and 1/ε∞ − 1/ε₀, as a mean over directions, is 0.103. The longitudinal polar modes that screen most lie between 17 and 76 meV. One mean stands for them only roughly.", "Electrons, at Γ: the conductivity mass is 0.56, and α uses ⟨√m⟩² = 0.59. Summed over the polar modes, α is 1.42, and with a mean phonon of 47 meV the length √(ħ/2mω) is 11.8 Å. The polaron is bound by 67.1 meV, and its mass is 0.74.", "Holes, at Γ: the conductivity mass is 1.1, and α uses ⟨√m⟩² = 1.0, over 2 bands. Summed over the polar modes, α is 1.88, and with a mean phonon of 46 meV the length √(ħ/2mω) is 8.9 Å. The polaron is bound by 89.2 meV, and its mass is 1.6. The bands' mixing, which is left out, would make the polaron heavier. By direction and band, the masses run from about 0.46 to 1.7 or more, so one mass stands for them only roughly."]}, "run_times": {"this_property": ["r²SCAN DFPT Γ-point phonons, permittivity and Born charges with their ground state (16 atoms, 80 k-points, further k-points of its own for the field's response): 66 s on 16 vCPUs (AMD EPYC).", "r²SCAN single point with band energies (16 atoms, 36 k-points, bands at 42 k-points): 37 s on 4 vCPUs (AMD EPYC).", "Together these used 20 vCPU-minutes."]}}